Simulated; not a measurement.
{"formula": "Ni6GaSb", "space_group": "P4/mmm", "property": "Bader charges", "method": {"name": "r²SCAN, with Bader's analysis of the density", "program": "our DFT code", "known_error": "In our tests on over 100 crystals, our DFT code's and VASP's mean charges of an element differed by 0.01 e in the median, and by about 0.3 e at most, in perchlorates, where our DFT code's match a calculation with all the electrons."}, "notes": ["A Bader charge is not an oxidation state: in a salt it's usually smaller, and in an alloy it also counts how the atoms share the space.", "Our own script averages the atoms' charges, and gives any maximum of the density on a bond between two like atoms of a non-metal or metalloid to those atoms.", "Electrons between the atoms, as in an electride, count as an atom's unless the density has a maximum there.", "The values leave out spin–orbit coupling."], "caution": "The crystal's structure or ground state is in some doubt; see the notes after the results.", "structure": {"cell": {"a": 3.623, "c": 7.188}, "sites": [["Ni", "1a", 0, 0, 0], ["Ni", "1b", 0, 0, 0.5], ["Ni", "4i", 0, 0.5, 0.2397], ["Ga", "1c", 0.5, 0.5, 0], ["Sb", "1d", 0.5, 0.5, 0.5]], "relaxed_in": "r²SCAN", "starting_structure": "a calculated one from the Alexandria database"}, "values": {"mean_charges_e": {"Ni": -0.14, "Ga": 0.45, "Sb": 0.38}, "mean_basin_volumes_Å3": {"Ni": 11.2, "Ga": 11.2, "Sb": 15.7}}, "ground_state": {"method": "r²SCAN", "program": "our DFT code", "energy_above_hull_meV_per_atom": 6, "magnetic_order": "antiferromagnetic", "kind_of_order_is_decided_in_this_method": false}, "notes_on_the_results": {"notes": ["The remaining notes are on the crystal's structure and ground state.", "The magnetic order is undecided, since the lowest states are too close to rank with confidence. DFT often gives a metal weak moments that the real one lacks, so this one's may not be real."]}, "run_times": {"this_property": ["Our DFT code, r²SCAN single point with Bader charges (16 atoms, 484 k-points, spin-polarised): 42 s on 16 vCPUs (AMD EPYC)."]}}